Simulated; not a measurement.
{"formula": "C13H18N4O2S", "space_group": "P-1", "property": "Bader charges", "method": {"name": "r²SCAN+rVV10, with Bader's analysis of the density", "program": "our DFT code", "known_error": "In our tests on over 100 crystals, our DFT code's and VASP's mean charges of an element differed by 0.01 e in the median, and by about 0.3 e at most, in perchlorates, where our DFT code's match a calculation with all the electrons."}, "notes": ["Sites are numbered by element in the order of the structure's list, and are given only where an element's atoms differ by 0.05 e or more.", "A Bader charge is not an oxidation state: in a salt it's usually smaller, and in an alloy it also counts how the atoms share the space.", "Our own script averages the atoms' charges, and gives any maximum of the density on a bond between two like atoms of a non-metal or metalloid to those atoms.", "The remaining notes are on the crystal's structure and ground state.", "In a crystal of molecules, the gap in r²SCAN+rVV10 was typically 35 to 45% narrower than by G₀W₀ in our tests."], "values": {"mean_charges_e": {"C": 0.33, "H": 0.14, "O": -1.19, "N": -1.08, "S": -0.1}, "charges_of_unlike_sites_e": {"C1": 0.52, "C2": -0.02, "C3": -0.04, "C4": -0.03, "C5": 0.71, "C6": -0.02, "C7": 0.07, "C8": 0.85, "C9": 0.96, "C10": -0.05, "C11": 0.36, "C12": 0.55, "C13": 0.44, "H1": 0.07, "H2": 0.05, "H3": 0.12, "H4": 0.05, "H5": 0.07, "H6": 0.45, "H7": 0.05, "H8": 0.51, "H9": 0.09, "H10": 0.05, "H11": 0.1, "H12": 0.04, "H13": 0.05, "H14": 0.06, "H15": 0.04, "H16": 0.05, "H17": 0.06, "H18": 0.59, "N1": -0.87, "N2": -0.81, "N3": -1.31, "N4": -1.35}, "mean_basin_volumes_Å3": {"C": 9.3, "H": 5.8, "O": 15.7, "N": 15.7, "S": 32.0}}, "structure": {"cell": {"a": 7.439, "b": 9.208, "c": 11.617, "alpha": 80.27, "beta": 71.31, "gamma": 72.91}, "sites": [["C", "2i", 0.0315, 0.2864, 0.4481], ["C", "2i", 0.0762, 0.3206, 0.5464], ["C", "2i", 0.0662, 0.6668, 0.3414], ["C", "2i", 0.1542, 0.7345, 0.5382], ["C", "2i", 0.1909, 0.7879, 0.64], ["C", "2i", 0.187, 0.9518, 0.6317], ["C", "2i", 0.2396, 0.0378, 0.1277], ["C", "2i", 0.244, 0.4637, 0.8464], ["C", "2i", 0.2476, 0.9262, 0.0515], ["C", "2i", 0.2509, 0.6863, 0.3251], ["C", "2i", 0.2784, 0.4507, 0.0504], ["C", "2i", 0.2947, 0.7213, 0.4239], ["C", "2i", 0.3582, 0.266, 0.3214], ["H", "2i", 0.0296, 0.6449, 0.2638], ["H", "2i", 0.0449, 0.023, 0.623], ["H", "2i", 0.0973, 0.1215, 0.144], ["H", "2i", 0.1556, 0.4023, 0.1022], ["H", "2i", 0.2205, 0.3335, 0.5364], ["H", "2i", 0.2106, 0.5088, 0.6738], ["H", "2i", 0.2131, 0.9799, 0.7115], ["H", "2i", 0.2365, 0.6458, 0.9256], ["H", "2i", 0.2611, 0.9812, 0.2145], ["H", "2i", 0.2897, 0.5325, 0.1036], ["H", "2i", 0.3538, 0.0973, 0.0819], ["H", "2i", 0.2973, 0.9803, 0.5493], ["H", "2i", 0.3669, 0.3789, 0.3326], ["H", "2i", 0.3599, 0.6782, 0.2366], ["H", "2i", 0.4173, 0.1828, 0.3876], ["H", "2i", 0.4132, 0.3587, 0.0337], ["H", "2i", 0.4421, 0.2347, 0.2296], ["H", "2i", 0.4464, 0.2569, 0.6713], ["O", "2i", 0.1603, 0.2657, 0.3355], ["O", "2i", 0.4696, 0.7455, 0.4149], ["N", "2i", 0.2231, 0.5545, 0.7437], ["N", "2i", 0.2178, 0.7047, 0.7365], ["N", "2i", 0.2501, 0.5312, 0.9368], ["N", "2i", 0.2553, 0.836, 0.9909], ["S", "2i", 0.2595, 0.2752, 0.8528]], "relaxed_in": "r²SCAN+rVV10", "starting_structure": "a measured one from the Crystallography Open Database"}, "ground_state": {"method": "r²SCAN+rVV10", "program": "our DFT code", "energy_above_hull_meV_per_atom": 223, "magnetic_order": "none"}, "notes_on_the_results": {"notes": ["The basins leave out 2% of the cell, where the density is under 0.001 electrons per bohr³.", "The remaining notes are on the crystal's structure and ground state.", "Its volume ends 7% smaller than in the measured structure from which it began. The calculation leaves out thermal and zero-point expansion."]}, "run_times": {"this_property": ["Our DFT code, r²SCAN+rVV10 single point with Bader charges (76 atoms, 60 k-points): 77 s on 16 vCPUs (Intel Xeon)."]}}